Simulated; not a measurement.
{"formula": "Sc2MgHfAs4", "space_group": "P2/m", "property": "electric field gradients and quadrupole couplings", "method": {"name": "r²SCAN", "program": "dft", "known_error": "In our tests on 74 crystals, 83 quadrupole couplings of various elements lay typically 10% from the measured ones, and within 25% four times in five, though small ones can be far off."}, "notes": ["The gradients are for atoms at rest. Vzz is the tensor's principal value of largest size. A coupling is the size of eQVzz/h, for the isotope's tabulated quadrupole moment Q (Stone, IAEA, INDC(NDS)-0833, 2021). A site's number counts its element's sites in the structure's order.", "Spin–orbit coupling is left out, which can move the gradients at and beside Hf. In our tests it moved some heavy elements' by next to nothing, and Bi's in Bi₂Se₃ by over half."], "caution": "Some of these results are doubtful; see the notes after them.", "structure": {"cell": {"a": 6.689, "b": 3.862, "c": 6.717, "beta": 109.53}, "sites": [["Sc", "1a", 0, 0, 0], ["Sc", "1f", 0, 0.5, 0.5], ["Mg", "1e", 0.5, 0.5, 0], ["Hf", "1g", 0.5, 0, 0.5], ["As", "2m", 0.2515, 0, 0.7473], ["As", "2n", 0.2512, 0.5, 0.2536]], "relaxed_in": "r²SCAN", "starting_structure": "a calculated one from the Alexandria database"}, "values": {"sites": {"Sc1": {"Vzz_1e21_V_per_m2": -0.39, "asymmetry": 0.81, "isotope": "45Sc", "quadrupole_coupling_size_MHz": 2.09, "highest_NQR_line_MHz": 0.417}, "Sc2": {"Vzz_1e21_V_per_m2": 0.44, "asymmetry": 0.41, "isotope": "45Sc", "quadrupole_coupling_size_MHz": 2.33, "highest_NQR_line_MHz": 0.49}, "Mg": {"Vzz_1e21_V_per_m2": 0.41, "asymmetry": 0.14, "isotope": "25Mg", "quadrupole_coupling_size_MHz": 1.96, "highest_NQR_line_MHz": 0.585}, "Hf": {"Vzz_1e21_V_per_m2": -4.44, "asymmetry": 0.51, "isotope": "177Hf", "quadrupole_coupling_size_MHz": 362, "highest_NQR_line_MHz": 75.5}, "As1": {"Vzz_1e21_V_per_m2": 0.53, "asymmetry": 0.52, "Vzz_axis": "along its bonds to Hf and Sc", "isotope": "75As", "quadrupole_coupling_size_MHz": 3.99, "highest_NQR_line_MHz": 2.08}, "As2": {"Vzz_1e21_V_per_m2": -2.07, "asymmetry": 0.09, "Vzz_axis": "along its bonds to Mg and Sc", "isotope": "75As", "quadrupole_coupling_size_MHz": 15.6, "highest_NQR_line_MHz": 7.81}}}, "ground_state": {"method": "r²SCAN", "program": "dft", "energy_above_hull_meV_per_atom": 26, "magnetic_order": "none"}, "notes_on_the_results": {"notes": ["At As1, a coarser mesh of k-points changes the gradient by 6%.", "By Löwdin's projections, As1's p orbital along the axis of Vzz holds 1.41 electrons, and the two across it 1.47 each on average; As2's p orbital along the axis of Vzz holds 1.44 electrons, and the two across it 1.36 each on average. These counts move charge from anions to cations, so they compare only between sites with like neighbours, and to about 0.03 electron. In our tests an imbalance of under 0.2 electron followed the gradient poorly.", "At Sc1, Sc2, Mg and Hf, a coarser mesh of k-points may change the gradient by up to a quarter, or by 0.04 × 10²¹ V/m² where it is small.", "Where the asymmetry is near 1, Vzz's sign and axis say little."]}, "run_times": {"this_property": ["r²SCAN single point with electric field gradients, 2 runs (8 atoms): 18 s (1,170 k-points) and 34 s (2,448 k-points) on 16 vCPUs (AMD EPYC).", "r²SCAN single point (8 atoms, 560 k-points): 15 s on 16 vCPUs (AMD EPYC).", "Together these used 18 vCPU-minutes."]}}